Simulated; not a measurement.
{"material": "amorphous Ta₀.₈Y₀.₂O₂.₃ on GaN", "family": "amorphous insulators on GaN and silicon carbide", "design": {"channel": "GaN", "host": "Ta", "guest": "Y", "share": 0.2, "nitrogen": 0}, "what": "one cell of amorphous Ta₀.₈Y₀.₂O₂.₃", "formula": "Ta24Y6O69", "method": "Quenched from the melt with the learned potential PET-MAD, which also gave the vibrations, and relaxed with its cell in r²SCAN (our DFT code). The gap with vibrations is from one snapshot, so its difference from the gap at rest is noisy. A gap is at Γ. It passes over one filled level for every 20 anions, and up to as many empty ones that are spread over fewer than ten atoms. The optical permittivity is from r²SCAN in VASP.", "check_against_measurements": {"summary": "Barriers for holes were compared with 18 photoemission values from three groups, mostly of simple oxides on GaN. A change of insulator within one group's values was 0.63 eV off, against 1.03 eV for predicting no change, but among the metal oxides alone it was hardly better than predicting no change. Barriers for electrons failed the same check (1.6 eV off, no better than no change), and oxynitrides, the interface's own dipole and the other properties are unchecked.", "properties": {"barrier for holes": {"bar": "missed, with an error in a change of 0.63 eV, where 0.5 was allowed and predicting no change gives 1.03", "least_change_taken_as_resolved": "0.65 eV"}}, "failed": {"barrier for electrons": "an error in a change of 1.63 eV, against a bar of 0.50 and 1.60 for predicting no change"}}, "known_limit": "Against 12 measured cases on GaN and SiC, ten of this method's conduction edges were within about 0.8 eV, as often high as low. MgO's was about 3 eV too low, and that of an oxide of Al and Ti 1.5 eV too high. So a change in the barrier for electrons between insulators was no better than predicting none.", "caveats": ["By our own rule, a cell is partly crystallised if its cations' strongest Bragg peak is over half a perfect crystal's. Glassy ones have 0.15 to 0.4 of it, and some lie between.", "The hybrid's gaps of these glasses can miss those of real films by about 2 eV either way. Silica's is 9.9 eV against a measured 8.9 (Afanas'ev and Stesmans, 2000), and MgO's barriers on GaN are 2.3 eV for holes and 0.1 for electrons, against a measured 1.2 and 2.8 (Supardan and colleagues, 2019)."], "quench_ps": 13.8, "partly_crystallised": false, "density_g_cm3": 7.178, "optical_permittivity_zz": 4.03, "gap_ev": {"r2scan": 3.863, "hse06": 4.925, "dielectric_dependent_pbe0": 5.677, "dielectric_dependent_pbe0_with_vibrations": 5.478}, "cations": {"Ta": {"anions_around": 5.875, "median_bond_angstrom": 1.98}, "Y": {"anions_around": 7.333, "median_bond_angstrom": 2.343}}, "largest_force_left_ev_angstrom": 0.052, "structure_from_learned_potential": {"lattice_angstrom": [[11.412, 0.0, 0.0], [0.0, 11.412, 0.0], [0.0, 0.0, 11.412]], "sites_fractional": [["O", 0.5658, 0.8154, 0.0639], ["O", 0.1078, 0.8254, 0.2771], ["O", 0.3956, 0.4222, 0.8635], ["Ta", 0.7208, 0.5516, 0.8778], ["Ta", 0.8087, 0.5058, 0.2489], ["O", 0.1036, 0.3791, 0.4127], ["Y", 0.7593, 0.063, 0.3303], ["Ta", 0.1279, 0.4975, 0.7018], ["O", 0.417, 0.4859, 0.2995], ["O", 0.1215, 0.6574, 0.7513], ["Y", 0.392, 0.0377, 0.2713], ["O", 0.5968, 0.3427, 0.4216], ["O", 0.0008, 0.812, 0.8664], ["Ta", 0.0558, 0.9823, 0.3598], ["O", 0.9147, 0.9074, 0.4154], ["O", 0.832, 0.4106, 0.1106], ["O", 0.2124, 0.9201, 0.4312], ["O", 0.9302, 0.681, 0.4227], ["O", 0.6415, 0.4319, 0.9718], ["O", 0.9533, 0.0579, 0.2519], ["Ta", 0.1717, 0.0848, 0.8535], ["Ta", 0.5286, 0.3555, 0.2685], ["O", 0.7048, 0.6724, 0.4704], ["O", 0.2143, 0.4502, 0.0654], ["O", 0.175, 0.0377, 0.2282], ["O", 0.5688, 0.6666, 0.8697], ["O", 0.2499, 0.6509, 0.2355], ["O", 0.7798, 0.6703, 0.9781], ["Ta", 0.5533, 0.3353, 0.8307], ["O", 0.3343, 0.095, 0.8095], ["Y", 0.9349, 0.2955, 0.7712], ["O", 0.4356, 0.7813, 0.3846], ["Ta", 0.461, 0.7419, 0.9521], ["O", 0.8009, 0.6701, 0.2368], ["Ta", 0.3294, 0.5329, 0.1679], ["Ta", 0.8056, 0.7769, 0.3708], ["Y", 0.0123, 0.4484, 0.0317], ["O", 0.0702, 0.1079, 0.4673], ["O", 0.8513, 0.4556, 0.8644], ["Ta", 0.9191, 0.7654, 0.9996], ["O", 0.9129, 0.2449, 0.9844], ["O", 0.2053, 0.2322, 0.9432], ["Y", 0.4894, 0.2062, 0.5134], ["Ta", 0.1336, 0.2557, 0.5137], ["Ta", 0.3815, 0.6611, 0.6529], ["Ta", 0.7787, 0.2946, 0.4793], ["O", 0.2866, 0.5183, 0.6576], ["O", 0.649, 0.4827, 0.2506], ["O", 0.4067, 0.3656, 0.1232], ["O", 0.6113, 0.4726, 0.7573], ["O", 0.1851, 0.9273, 0.7703], ["O", 0.5983, 0.0334, 0.9712], ["O", 0.154, 0.6357, 0.42], ["O", 0.4599, 0.2292, 0.9473], ["O", 0.9956, 0.5146, 0.2429], ["O", 0.52, 0.2553, 0.698], ["Ta", 0.6669, 0.9426, 0.0984], ["Ta", 0.1679, 0.7863, 0.8431], ["O", 0.0335, 0.1311, 0.7886], ["O", 0.5028, 0.7978, 0.634], ["Y", 0.9385, 0.0573, 0.0616], ["O", 0.6241, 0.2805, 0.1526], ["O", 0.8221, 0.2449, 0.3321], ["O", 0.1285, 0.0127, 0.9935], ["O", 0.4142, 0.6181, 0.0587], ["O", 0.8503, 0.4594, 0.4018], ["O", 0.6959, 0.2448, 0.8763], ["O", 0.4417, 0.2177, 0.3156], ["O", 0.7627, 0.1169, 0.1071], ["O", 0.2892, 0.2287, 0.5093], ["O", 0.3362, 0.7076, 0.8118], ["O", 0.7373, 0.4275, 0.5862], ["O", 0.7671, 0.8847, 0.2333], ["O", 0.7522, 0.6384, 0.725], ["O", 0.6845, 0.891, 0.4441], ["O", 0.6908, 0.1532, 0.4989], ["O", 0.1222, 0.3198, 0.6653], ["Ta", 0.6722, 0.5721, 0.6005], ["Ta", 0.0238, 0.5394, 0.4089], ["O", 0.3555, 0.0348, 0.0735], ["O", 0.317, 0.8564, 0.2209], ["O", 0.9061, 0.2633, 0.5798], ["O", 0.5813, 0.0139, 0.2261], ["Ta", 0.7458, 0.2758, 0.0356], ["O", 0.0088, 0.6335, 0.0259], ["Ta", 0.1803, 0.8983, 0.1339], ["Ta", 0.2536, 0.7695, 0.3729], ["O", 0.0094, 0.8668, 0.0994], ["Ta", 0.3259, 0.3376, 0.9811], ["O", 0.075, 0.4334, 0.8449], ["O", 0.5052, 0.5742, 0.5841], ["O", 0.0153, 0.5125, 0.5859], ["O", 0.2299, 0.7954, 0.998], ["Ta", 0.4386, 0.0509, 0.9373], ["O", 0.4331, 0.8934, 0.8864], ["O", 0.4638, 0.0139, 0.4686], ["O", 0.2917, 0.7371, 0.5483], ["Ta", 0.5271, 0.8652, 0.4879], ["O", 0.8107, 0.9109, 0.0061]]}, "structure_after_r2scan": {"lattice_angstrom": [[11.062, 0.162, 0.218], [0.162, 11.235, 0.928], [0.218, 0.928, 11.213]], "sites_fractional": [["O", 0.5546, 0.8136, 0.0621], ["O", 0.1156, 0.8358, 0.3058], ["O", 0.3935, 0.4391, 0.8737], ["Ta", 0.7222, 0.5635, 0.8552], ["Ta", 0.7897, 0.4989, 0.2399], ["O", 0.1485, 0.3981, 0.41], ["Y", 0.7125, 0.1017, 0.2968], ["Ta", 0.1321, 0.5728, 0.6594], ["O", 0.3868, 0.4514, 0.3187], ["O", 0.1302, 0.7232, 0.7082], ["Y", 0.3916, 0.0334, 0.2642], ["O", 0.5769, 0.3378, 0.4392], ["O", 0.0245, 0.812, 0.8872], ["Ta", 0.0554, 0.9974, 0.3475], ["O", 0.9313, 0.9059, 0.448], ["O", 0.8214, 0.4376, 0.0957], ["O", 0.2317, 0.9425, 0.4368], ["O", 0.9273, 0.681, 0.3875], ["O", 0.6323, 0.4281, 0.9608], ["O", 0.9374, 0.062, 0.2425], ["Ta", 0.1502, 0.1265, 0.8275], ["Ta", 0.5235, 0.3466, 0.2816], ["O", 0.69, 0.7071, 0.472], ["O", 0.1962, 0.4308, 0.0709], ["O", 0.1799, 0.0386, 0.2075], ["O", 0.5698, 0.6549, 0.9027], ["O", 0.1749, 0.6007, 0.2572], ["O", 0.816, 0.6699, 0.9195], ["Ta", 0.5545, 0.3313, 0.8344], ["O", 0.3308, 0.1229, 0.7982], ["Y", 0.9318, 0.3398, 0.7195], ["O", 0.4479, 0.863, 0.3842], ["Ta", 0.448, 0.7387, 0.9679], ["O", 0.8133, 0.6617, 0.1681], ["Ta", 0.2873, 0.5019, 0.1897], ["Ta", 0.813, 0.813, 0.3891], ["Y", 0.0081, 0.4336, 0.9925], ["O", 0.0784, 0.13, 0.4258], ["O", 0.8407, 0.4282, 0.8728], ["Ta", 0.9191, 0.7371, 0.0321], ["O", 0.9228, 0.2537, 0.0377], ["O", 0.1925, 0.2565, 0.9281], ["Y", 0.4883, 0.1729, 0.5491], ["Ta", 0.1384, 0.249, 0.5069], ["Ta", 0.4288, 0.6192, 0.6936], ["Ta", 0.7752, 0.2957, 0.4836], ["O", 0.2911, 0.5196, 0.6677], ["O", 0.6189, 0.4853, 0.2274], ["O", 0.3847, 0.3359, 0.1513], ["O", 0.5788, 0.5005, 0.7458], ["O", 0.1716, 0.9755, 0.7539], ["O", 0.6007, 0.0299, 0.932], ["O", 0.1708, 0.6558, 0.4794], ["O", 0.454, 0.2223, 0.9587], ["O", 0.9609, 0.4833, 0.2885], ["O", 0.5195, 0.2613, 0.7074], ["Ta", 0.6648, 0.9439, 0.0769], ["Ta", 0.1791, 0.8162, 0.8294], ["O", 0.9803, 0.1554, 0.8407], ["O", 0.5593, 0.7332, 0.6709], ["Y", 0.9397, 0.0529, 0.038], ["O", 0.639, 0.2707, 0.1675], ["O", 0.8022, 0.3059, 0.3169], ["O", 0.1378, 0.021, 0.9805], ["O", 0.3825, 0.6081, 0.0893], ["O", 0.7547, 0.49, 0.4237], ["O", 0.7004, 0.2463, 0.8767], ["O", 0.4961, 0.1677, 0.3408], ["O", 0.7514, 0.1061, 0.0812], ["O", 0.2967, 0.2021, 0.5035], ["O", 0.3402, 0.6957, 0.8216], ["O", 0.7436, 0.3767, 0.6307], ["O", 0.7738, 0.884, 0.2367], ["O", 0.7729, 0.6004, 0.6897], ["O", 0.6839, 0.9277, 0.4457], ["O", 0.705, 0.1473, 0.5034], ["O", 0.1285, 0.2521, 0.6777], ["Ta", 0.6753, 0.5426, 0.5671], ["Ta", 0.0516, 0.558, 0.3884], ["O", 0.355, 0.0037, 0.0664], ["O", 0.319, 0.8167, 0.2319], ["O", 0.9355, 0.2705, 0.5414], ["O", 0.5735, 0.0051, 0.2014], ["Ta", 0.7531, 0.2925, 0.0283], ["O", 0.0241, 0.6088, 0.0444], ["Ta", 0.1876, 0.8919, 0.1306], ["Ta", 0.274, 0.7929, 0.4055], ["O", 0.0236, 0.8458, 0.1088], ["Ta", 0.318, 0.3331, 0.9909], ["O", 0.0666, 0.4715, 0.7949], ["O", 0.5107, 0.5528, 0.5459], ["O", 0.0155, 0.5012, 0.5658], ["O", 0.2481, 0.8016, 0.9946], ["Ta", 0.4311, 0.0433, 0.9171], ["O", 0.4291, 0.8937, 0.8633], ["O", 0.4882, 0.9765, 0.5888], ["O", 0.3676, 0.7389, 0.5636], ["Ta", 0.5426, 0.8483, 0.525], ["O", 0.8164, 0.8982, 0.0047]]}, "run_times": ["r²SCAN and HSE06 on the channel's crystal in our DFT code (4 atoms): 11 s on 16 vCPUs (Intel Xeon).", "melt, quench and vibrations of the glass with PET-MAD, 6 runs (99 atoms): 1,159 to 2,492 s each on 4 vCPUs (AMD EPYC, Intel Xeon).", "r²SCAN relaxation of the glass in our DFT code, 6 runs (99 atoms): 208 to 518 s each on 16 vCPUs (AMD EPYC, Intel Xeon).", "levels of the glass in our DFT code, once with HSE06 and twice with dielectric-dependent PBE0, 6 runs (99 atoms): 199 to 825 s each on 16 vCPUs (AMD EPYC, Intel Xeon).", "melt and quench of the insulator on the channel with PET-MAD, 10 runs (276 atoms): 1,174 to 1,927 s each on 16 vCPUs (AMD EPYC).", "r²SCAN relaxation of the stack in our DFT code, 10 runs (366 atoms): 521 to 1,142 s each on 16 vCPUs (Intel Xeon)."]}